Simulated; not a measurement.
{"formula": "SrCa8As6", "space_group": "R-3", "property": "doping limits", "method": {"name": "r²SCAN+rVV10 supercells of the charged native defects, at one k-point, corrected for their size, and set against HSE06's band edges", "program": "VASP 6.6.1, with our DFT code for the band edges and the permittivity, and pydefect 0.10.1 for the correction", "known_error": "Where two crystals' limits differed by 0.75 eV or more, the one with the lower value had reached the higher measured carrier density in 26 of 26 p-type pairs, mostly against three oxides, and 36 of 47 n-type ones, and in wide gaps the limits can be too hopeful by 0.7 eV or more."}, "notes": ["The limits are from vacancies of Sr, Ca and As; interstitial Sr, Ca and As; the antisites As on Sr, As on Ca, Sr on As and Ca on As. Net charges are in brackets, with any spin. With its electrons paired, each is taken at its usual charges, or, if it has none, at growing charges of both signs, up to one that is too great for it, and beyond 4 only as far as its ions' full charges lead. Unpaired electrons are tried where one of those states has a level for them. A listed state needn't be the defect's stable one anywhere in the gap, and at a high charge may include carriers that the host traps beside it. The supercell has 60 atoms, and its images lie 12.0 Å apart. There, at one mean-value k-point, away from Γ, VASP relaxed 108 defect structures with PBEsol, and then, with r²SCAN+rVV10, each defect's best at each charge that it held. A relaxation stops, often at its first step in the second functional, once it is predicted to gain under 4 meV more in the first or 8 meV in the second, and that gain is counted. One that runs out of steps may have up to 50 meV left. The size correction (after Kumagai and Oba) uses a static permittivity of 12.7 to 16.7 by axis.", "A limit is the Fermi level at which the first of these native defects costs nothing, and says nothing of whether a dopant dissolves or is shallow.", "The remaining notes are on the crystal's structure and ground state.", "The gap in r²SCAN+rVV10 is typically 20 to 30% too narrow, by our tests."], "structure": {"cell": {"a": 8.282, "c": 21.805}, "sites": [["Sr", "3a", 0, 0, 0], ["Ca", "6c", 0, 0, 0.333], ["Ca", "18f", 0.0006, 0.335, 0.7816], ["As", "18f", 0.0008, 0.3375, 0.9224]], "relaxed_in": "r²SCAN+rVV10", "starting_structure": "a calculated one from the Alexandria database"}, "values": {"host_band_gap_eV": 2.05, "p_type_limit_above_valence_band_eV": 0.19, "n_type_limit_below_conduction_band_eV": 0.27, "growth_for_these_limits": "the best for each doping"}, "ground_state": {"method": "r²SCAN+rVV10", "program": "our DFT code", "energy_above_hull_meV_per_atom": 20, "magnetic_order": "none"}, "notes_on_the_results": {"notes": ["Aligned by the mean electrostatic potential, HSE06's valence-band top lies 0.16 eV below r²SCAN+rVV10's, and its conduction-band bottom 0.19 eV above r²SCAN+rVV10's, whose gap is 1.69 eV with the supercell's settings. The chemical potentials are bounded by the crystal's competing phases, calculated in our DFT code with r²SCAN+rVV10 at 0 K. Any lower form of its own formula is ignored. These energies put the crystal 20 meV per atom above its competing phases of other formulas, which is within the functional's error, so it is taken as level with them, which narrows the chemical potentials' range or fixes them.", "p-type limit: 0.19 eV, counted from the valence-band top into the gap. With the Fermi level there, interstitial Ca (2+) costs nothing. By HSE06's edges that is too near the edge to tell whether p-type doping is hindered. This is with chemical potentials, counted from the elements at 0 K, of −1.46 eV for Sr, −1.37 eV for Ca and −1.40 eV for As, in equilibrium with solid Ca₃As₂ from our own calculations, solid SrCa₂As₂ (structure by analogy) and solid Ca₄As₃ from the Materials Project. The limit depends on how stable solid Ca₃As₂ really is, for which only a predicted structure was used.", "In that growth, with the Fermi level at the valence-band top, the formation energies, in the order in which the donors would pin it, are −0.38 eV for interstitial Ca (2+), 0.08 eV for interstitial Sr (2+), 0.93 eV for the As vacancy (3+), 0.64 eV for the As vacancy (2+, spin 1/2), 2.12 eV for interstitial As (3+), 2.15 eV for As on Ca (3+), 2.89 eV for Sr on As (4+, spin 1/2), 3.82 eV for Sr on As (5+), 1.83 eV for interstitial As (2+, spin 1/2), 2.86 eV for Sr on As (3+), 2.12 eV for As on Ca (2+, spin 1/2), 1.29 eV for the As vacancy (+), 3.02 eV for Ca on As (2+, spin 1/2), 1.78 eV for interstitial As (+), 3.65 eV for Sr on As (2+, spin 1/2), 2.14 eV for As on Ca (+), 2.93 eV for As on Sr (+), 4.28 eV for Ca on As (+, spin 1) and 4.91 eV for Sr on As (+, spin 1). Where a defect costs more at a greater charge, by these energies it never takes that charge with the Fermi level in the gap. For a lower form of Sr on As (5+), a lower form of Sr on As (4+, spin 1/2), Ca on As (3+) and Ca on As (5+) there is only a rough estimate from PBEsol, by which each would pin the Fermi level later. Interstitial Ca (2+) has 6 As at 3.14 to 3.22 Å, 7 Ca at 3.23 to 3.60 Å and 1 Sr at 3.70 Å.", "n-type limit: 0.27 eV, counted from the conduction-band bottom into the gap. With the Fermi level there, the Sr vacancy (2−) costs nothing. By HSE06's edges that is too near the edge to tell whether n-type doping is hindered. This is with chemical potentials, counted from the elements at 0 K, of −0.55 eV for Sr, −0.46 eV for Ca and −2.76 eV for As, in equilibrium with solid Ca₃As₂ from our own calculations, solid SrCa₂As₂ (structure by analogy) and solid Ca₅As₃ from the Materials Project. The limit depends on how stable solid Ca₃As₂ and solid SrCa₂As₂ really are, for which only a predicted structure was used.", "In that growth, with the Fermi level at the conduction-band bottom, the formation energies, in the order in which the acceptors would pin it, are −0.54 eV for the Sr vacancy (2−), −0.14 eV for the Ca vacancy (2−), 2.06 eV for As on Sr (5−), 1.29 eV for interstitial As (3−), 2.24 eV for As on Ca (5−), 2.26 eV for As on Sr (4−, spin 1/2), 2.53 eV for As on Ca (4−, spin 1/2), 2.27 eV for As on Sr (3−), 2.46 eV for As on Ca (3−), 1.90 eV for interstitial As (2−, spin 1/2), 3.29 eV for As on Sr (2−, spin 1/2), 3.31 eV for As on Ca (2−, spin 1/2), 2.59 eV for interstitial As (−), 3.90 eV for As on Ca (−), 4.09 eV for As on Sr (−), 4.43 eV for Ca on As (−) and 4.99 eV for Sr on As (−). Where a defect costs more at a greater charge, by these energies it never takes that charge with the Fermi level in the gap. Around the Sr vacancy (2−), one Ca atom nearby moves 1.0 Å towards the site, and then has 4 As at 2.86 to 3.03 Å and 1 Ca at 3.47 Å, while 5 other Ca atoms move 1.0 Å towards the site.", "As on Sr (3+) and As on Sr (2+) are left out, since each doesn't hold that charge here, and takes electrons from the valence band or from distant atoms. The As vacancy (3−), the As vacancy (−), the As vacancy (2−), Sr on As (3−), Sr on As (2−), Ca on As (3−) and Ca on As (2−) are left out, since each doesn't hold that charge here, and gives electrons to the conduction band or to distant atoms. Whether a defect holds a charge was tested only in PBEsol or r²SCAN, so a state that is left out might be held with the Fermi level between r²SCAN's band edge and HSE06's. A hole or an electron in a wide orbital that is made of a band's own states is taken to move with that band's edge from r²SCAN to HSE06. The formation energies above include that change, which is 0.39 eV for Sr on As (−) and 0.39 eV for Ca on As (−)."]}, "run_times": {"this_property": ["Our DFT code, r²SCAN single point, 2 runs (15 atoms): 11 s (3×3×3 k-mesh) and 18 s (98 k-points) on 4 vCPUs (AMD EPYC).", "Our DFT code, r²SCAN single point with band energies, 2 runs (15 atoms, 3×3×3 k-mesh): 10 s (bands at 31 k-points) and 11 s (bands at 44 k-points) on 16 vCPUs (AMD EPYC).", "Our DFT code, r²SCAN single point with band energies (15 atoms, 3×3×3 k-mesh, bands at 7 k-points): 15 s on 4 vCPUs (AMD EPYC).", "Our DFT code, HSE06 single point with band energies (15 atoms, 3×3×3 k-mesh, bands at 4 k-points): 1.8 min on 16 vCPUs (AMD EPYC).", "Our DFT code, r²SCAN single point with band energies (15 atoms, 4×4×4 k-mesh, bands at 4 k-points): 9 s on 4 vCPUs (AMD EPYC).", "Our DFT code, r²SCAN DFPT Γ-point phonons, permittivity and Born charges with their ground state (15 atoms, 50 k-points, further k-points of its own for the field's response): 70 s on 16 vCPUs (Intel Xeon).", "pydefect, finite-size charge corrections, 146 runs: 2 to 4 s each on 4 vCPUs, summing to 5.3 min.", "Its runs, timed or not, include those on the perfect crystal, and any on an element, but not those behind its hull of competing phases."]}}